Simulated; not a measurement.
{"formula": "Ac2CoMnO6", "space_group": "Fm-3m", "property": "relaxed structure and formation energy", "method": {"name": "r²SCAN+U (U = 2.3 eV on Co and 1.7 eV on Mn)", "program": "dft", "known_error": "On oxides and halides with a U in our tests, it missed measured formation enthalpies by 0.03 eV per atom and volumes by 1% on average."}, "notes": ["A learned potential took the relaxation's first steps, and DFT finished it. No distortion of lower symmetry was looked for, except any that an order of spins or orbitals brings, so the crystal may be unstable against one.", "The values with spin–orbit coupling rest on a further run, with no atom moved and the spins started along c. All the others leave it out.", "The hull is built from a list of measured and predicted phases of these elements, in the same method. Most of those were relaxed by a learned potential and then loosely by DFT, which in a few left the potential's cell as it was.", "The energies of the metals with a U, and of O₂, F₂ and Cl₂, each have a shift that is fitted to measured formation enthalpies.", "The formation energy is relative to Co's fitted energy, Mn's fitted energy, fcc Ac and O₂'s fitted energy.", "Actinium has no stable isotope, so this crystal is radioactive.", "In our tests on oxides, the gap in r²SCAN with a U missed measured ones by 0.5 eV on average, and was about as often too wide as too narrow.", "r²SCAN+U can choose the wrong magnetic order, or give one to a crystal that really has none."], "caution": "Some of these results are doubtful; see the notes after them.", "values": {"formation_energy_eV_per_atom": -2.847, "energy_above_hull_meV_per_atom": 0, "band_gap_eV": 1.23, "gap_is_direct": false, "least_direct_gap_eV": 2.09, "density_g_per_cm3": 9.0, "volume_Å3_per_atom": 12.25, "magnetic_order": "ferromagnetic", "kind_of_order_is_decided_in_this_method": true, "net_moment_μB_per_formula_unit": 6.0, "formation_energy_with_spin_orbit_eV_per_atom": -2.842, "band_gap_with_spin_orbit_eV": 1.23, "dimensions_of_bonding": 3, "is_polar": false, "nearest_neighbours_Å": {"Mn–O": 1.91, "Co–O": 2.03, "Ac–O": 2.79}, "neighbours": {"Co": "6 O at 2.03 Å [CoO₆ octahedron]", "Mn": "6 O at 1.91 Å [MnO₆ octahedron]", "Ac": "12 O at 2.79 Å [AcO₁₂ cuboctahedron]", "O": "1 Mn at 1.91 Å, 1 Co at 2.03 Å (Mn–O–Co 180°) and 4 Ac at 2.79 Å"}, "shortest_distances_of_other_pairs_Å": {"Co–Ac": 3.41, "Mn–Ac": 3.41, "Co–Mn": 3.94, "Ac–Ac": 3.94}, "lowest_mixture_of_other_formulas": [{"formula": "AcCoO3", "space_group": "C2/c", "share_of_atoms": 0.5, "formation_energy_eV_per_atom": -2.548, "structure_is_by_analogy": true}, {"formula": "AcMnO3", "space_group": "R-3c", "share_of_atoms": 0.5, "formation_energy_eV_per_atom": -3.02, "structure_is_by_analogy": true}], "energy_above_that_mixture_meV_per_atom": -64}, "structure": {"cell": {"a": 7.883}, "sites": [["Co", "4a", 0, 0, 0], ["Mn", "4b", 0.5, 0.5, 0.5], ["Ac", "8c", 0.25, 0.25, 0.25], ["O", "24e", 0.2581, 0, 0]], "relaxed_in": "r²SCAN+U (U = 2.3 eV on Co and 1.7 eV on Mn)", "before_relaxation": {"source": "a calculated one from the Alexandria database", "space_group": "Fm-3m", "cell": {"a": 7.935}, "sites": [["Co", "4a", 0, 0, 0], ["Mn", "4b", 0.5, 0.5, 0.5], ["Ac", "8c", 0.25, 0.25, 0.25], ["O", "24e", 0.2557, 0, 0]]}}, "notes_on_the_results": {"notes": ["Through its 6 O, Co shares faces with 8 Ac, and corners with 6 Mn. Through its 6 O, Mn shares faces with 8 Ac, and corners with 6 Co. Through its 12 O, Ac shares faces with 4 Co, 4 Mn and 6 Ac, and corners with 12 Ac.", "Another structure of this formula, one built by analogy with a form of La₂CoMnO₆, in space group C2/m, lies 2 meV per atom below the crystal, which counts as a tie, and has nearly the same volume.", "Occupations of the d shells' natural orbitals, out of 1 for each spin, with U = 2.3 eV on Co and 1.7 eV on Mn: Co, majority 1.00, 0.99 × 2, 0.96 × 2 and minority 0.98 × 2, 0.14 × 2, 0.06; Mn, majority 0.99 × 3, 0.54 × 2 and minority 0.28 × 2, 0.13 × 2, 0.12.", "The electrons with a U may settle in several states, and this is the lowest that a search found in this cell. The orbitals with a U have less symmetry than the starting structure, and the atoms were free to follow.", "The band gap is indirect, from L to X. Both edges of the gap belong to the majority spin. The least direct gap within one spin lies at a point near k = (0.6, 0.34, 0). Here k is in the reciprocal axes of the conventional cell."]}, "run_times": {"relaxation_and_ground_state": ["The learned potential PET-OMat, first guess at the structure, which DFT may not use (10 atoms): 10 s on 4 vCPUs (Intel Xeon).", "r²SCAN+U single point, 30 runs: from 7 s (10 atoms, 4×4×4 k-mesh, light settings) to 2.0 min (40 atoms, 16 k-points, spin-polarised, light settings) on 4 vCPUs, summing to 16 min.", "r²SCAN+U single point, 6 runs (spin-polarised): from 36 s (40 atoms, 16 k-points, light settings) to 6.0 min (40 atoms, 128 k-points) on 16 vCPUs (AMD EPYC), summing to 13 min.", "r²SCAN+U search for the lowest filling of the orbitals, 5 runs (10 atoms, 3×3×3 k-mesh, spin-polarised, light settings): 9 s to 3.8 min each on 4 vCPUs (AMD EPYC), summing to 8.6 min.", "r²SCAN+U search for the lowest filling of the orbitals (40 atoms, 9 k-points, spin-polarised, light settings): 2.3 min on 16 vCPUs (AMD EPYC).", "r²SCAN+U relaxation, 3 runs (10 atoms, 4×4×4 k-mesh, spin-polarised): from 31 s (4 steps) to 2.3 min (11 steps) on 4 vCPUs (AMD EPYC), summing to 3.8 min.", "r²SCAN+U relaxation, 7 runs (spin-polarised): from 28 s (10 atoms, 7×7×7 k-mesh, 2 steps) to 11 min (40 atoms, 18 k-points, 22 steps) on 16 vCPUs, summing to 31 min.", "r²SCAN+U single point with band energies, 6 runs (10 atoms, 8×8×8 k-mesh, spin-polarised): from 16 s (bands at 23 k-points) to 21 s (bands at 61 k-points) on 16 vCPUs (AMD EPYC), summing to 1.8 min.", "r²SCAN+U single point with band energies (10 atoms, 4×4×4 k-mesh, bands at 17 k-points, spin-polarised): 20 s on 4 vCPUs (AMD EPYC).", "r²SCAN+U+SOC single point with band energies (10 atoms, 4×4×4 k-mesh, bands at 17 k-points): 2.0 min on 4 vCPUs (AMD EPYC).", "Together these used 15 vCPU-hours."]}}